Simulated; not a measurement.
{"formula": "LiZnP", "space_group": "F-43m", "property": "an insulator's quasiparticle gap, with spin–orbit coupling", "method": {"name": "G₀W₀ with spin–orbit coupling, starting from the crystal as relaxed in r²SCAN", "program": "dft", "run_in": "G₀W₀ with spin–orbit coupling", "as_run": ["G₀W₀ from r²SCAN, by the DFT code, on the structure that r²SCAN relaxed in the DFT code, with the screening's full dependence on frequency and without phonons. Each band edge is then moved as spin–orbit coupling moves it in r²SCAN."], "by_quantity": ["band gap, least direct gap: G₀W₀ from r²SCAN, plus r²SCAN's shift by spin–orbit coupling"], "in_general": "One step of many-body perturbation theory corrects the band edges, usually r²SCAN's. With elements beyond Ni, each then moves as spin–orbit coupling moves it in r²SCAN. Excitons and phonons are left out. On 23 heavy-atom crystals it missed measured gaps by 0.2 eV on average and 0.9 at worst, mostly too wide. Beyond those, CsF's was 0.8 too narrow. Copper's filled d levels make gaps about 1 eV too narrow, probably partly because our basis is incomplete. The DFT code calculates the quasiparticle levels, and r²SCAN's with and without the coupling. Our own scripts extrapolate the first in plane waves and k-points, interpolate them onto the crystal's denser bands, and add the coupling's effect.", "caveats": ["No parameter was fitted to measurement, but r²SCAN is G₀W₀'s usual start here because it came nearest to measured gaps in tests, which may have included this crystal."]}, "notes": ["G₀W₀ from r²SCAN, by the DFT code, on the structure that r²SCAN relaxed in the DFT code, with the screening's full dependence on frequency and without phonons. Each band edge is then moved as spin–orbit coupling moves it in r²SCAN."], "structure": {"cell": {"a": 5.705}, "sites": [["Li", "4a", 0, 0, 0], ["Zn", "4b", 0.5, 0.5, 0.5], ["P", "4c", 0.25, 0.25, 0.25]], "relaxed_in": "r²SCAN", "starting_structure": "a measured one from the Crystallography Open Database"}, "values": {"band_gap_by_G₀W₀_plus_r²SCAN's_shift_by_spin–orbit_coupling_in_eV": 2.07, "least_direct_gap_by_G₀W₀_plus_r²SCAN's_shift_by_spin–orbit_coupling_in_eV": 2.63, "excess_of_the_least_direct_gap_over_the_band_gap_by_G₀W₀_plus_r²SCAN's_shift_by_spin–orbit_coupling_in_eV": 0.56}, "notes_on_the_results": {"notes": ["Band gap in G₀W₀, with spin–orbit coupling: 2.07 eV, indirect, from Γ to X. The least direct gap is 2.63 eV, at Γ. Without the coupling the band gap is 2.08 eV. The steps and the error that follow are of that gap.", "In r²SCAN, G₀W₀'s two edge states lie 1.58 eV apart. With bare exact exchange in place of r²SCAN's exchange and correlation they would lie 6.7 eV apart, so screening takes back 4.6 eV. The quasiparticles' weights Z are 0.77 at the top and 0.80 at the bottom.", "Convergence: 512 k-points, with the screening and the empty bands cut off at 100 eV, give an unconverged 1.92 eV. Extrapolating the mesh, from 128 and 512 points, changes that by +0.01 eV. Extrapolating the basis, by runs with harder PAW files and cutoffs of up to 600 eV on a coarser mesh, changes it by +0.16 eV. The numerical error is about ±0.05 eV, mostly from the basis."], "on_the_method": {"caveats": ["The numerical error is about ±0.05 eV, mostly from the basis."], "uncertainty_of_the_calculation": {"band gap": "0.05 eV"}}}, "run_times": {"this_calculation": ["G₀W₀@r²SCAN quasiparticle energies with their ground state, 7 runs (3 atoms): from 4 s (4×4×4 k-mesh, 115 bands, 100 eV screening cutoff) to 16 s (2×2×2 k-mesh, 1,563 bands, 600 eV screening cutoff) on 4 vCPUs (AMD EPYC), summing to 55 s.", "r²SCAN single point with band energies, 2 runs (3 atoms, 6×6×6 k-mesh): 3 s (bands at 9 k-points) and 3 s (bands at 16 k-points) on 4 vCPUs (AMD EPYC).", "r²SCAN+SOC single point with band energies (3 atoms, 6×6×6 k-mesh, with a search for the band edges over many further k-points): 4 s on 4 vCPUs (AMD EPYC).", "Together these used 4.3 vCPU-minutes."]}}